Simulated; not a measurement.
{"series": "CdI₂-type PbCl₂ on one layer, antiparallel, on a common lattice", "what_changes": "the lower layer", "about": "These values are gathered from the members' own records, and the series may have further members that aren't given here. A pair of members is compared in the methods that have both. The methods disagree on it if two put it in opposite orders, each by more than any stated margin, and it's otherwise too close to tell if one is within that margin. Signs are counted likewise. A percentage is null where the mean size is within the margin. Agreement between methods doesn't show that they're right.", "quantities": [{"quantity": "the size of the change in the potential's step between the two hollow stackings, in mV", "methods_and_checks": ["Plane-wave PAW DFT in VASP, for free-standing layers with static nuclei, each in its method's own structure. Any values in HSE06 or the RPA are instead single points on the r²SCAN+rVV10 structures. Each layer's type of structure is assumed, and it may never have been made in that form. r²SCAN+rVV10's steps are 10% off measured ones in bilayers and 20% in thicker stacks, for BN and dichalcogenides. It puts MoS₂'s above those of WS₂, MoSe₂ and WSe₂, where the one study of all four puts it lowest. Barriers, binding energies and gaps weren't checked against measurements, and the one wall's width that was is 51% too large. "], "members": [{"member": "CdI₂-type PbCl₂", "r²SCAN+rVV10": 199.7, "LDA": 226.4, "HSE06-D3(BJ)": 201.1}, {"member": "InSe", "r²SCAN+rVV10": 31.6, "LDA": 51.1, "HSE06-D3(BJ)": 34.2}], "agreement": {"margin": 1.0, "all methods": {"on_each_member's_sign": {"agree": 2, "disagree": 0}, "on_each_pair's_order": {"agree": 1, "disagree": 0}}, "LDA against r²SCAN+rVV10": {"on_each_member's_sign": {"agree": 2, "disagree": 0}, "on_each_pair's_order": {"agree": 1, "disagree": 0}, "mean_difference": 23.1, "mean_absolute_difference_as_percent_of_the_mean_size": 20.0, "mean_absolute_difference_in_changes_between_members_as_percent_of_their_mean_size": 4.3}, "HSE06-D3(BJ) against r²SCAN+rVV10": {"on_each_member's_sign": {"agree": 2, "disagree": 0}, "on_each_pair's_order": {"agree": 1, "disagree": 0}, "mean_difference": 2.0, "mean_absolute_difference_as_percent_of_the_mean_size": 1.7, "mean_absolute_difference_in_changes_between_members_as_percent_of_their_mean_size": 0.7}}}, {"quantity": "the barrier to sliding out of the lower hollow, in meV per cell"}, {"quantity": "the binding energy, in meV/Å²"}, {"quantity": "the spacing in the lower hollow, in Å", "methods_and_checks": ["Plane-wave PAW DFT in VASP, for free-standing layers with static nuclei, each in its method's own structure. Any values in HSE06 or the RPA are instead single points on the r²SCAN+rVV10 structures. Each layer's type of structure is assumed, and it may never have been made in that form. r²SCAN+rVV10's steps are 10% off measured ones in bilayers and 20% in thicker stacks, for BN and dichalcogenides. It puts MoS₂'s above those of WS₂, MoSe₂ and WSe₂, where the one study of all four puts it lowest. Barriers, binding energies and gaps weren't checked against measurements, and the one wall's width that was is 51% too large. "], "members": [{"member": "CdI₂-type PbCl₂", "r²SCAN+rVV10": 2.674, "LDA": 2.498}, {"member": "InSe", "r²SCAN+rVV10": 3.013, "LDA": 2.817}], "agreement": {"margin": 0.005, "all methods": {"on_each_member's_sign": {"agree": 2, "disagree": 0}, "on_each_pair's_order": {"agree": 1, "disagree": 0}}, "LDA against r²SCAN+rVV10": {"on_each_member's_sign": {"agree": 2, "disagree": 0}, "on_each_pair's_order": {"agree": 1, "disagree": 0}, "mean_difference": -0.186, "mean_absolute_difference_as_percent_of_the_mean_size": 6.5, "mean_absolute_difference_in_changes_between_members_as_percent_of_their_mean_size": 5.9}}}, {"quantity": "the gap in the hollow that is lower in r²SCAN+rVV10, in eV", "methods_and_checks": ["Plane-wave PAW DFT in VASP, for free-standing layers with static nuclei, each in its method's own structure. Any values in HSE06 or the RPA are instead single points on the r²SCAN+rVV10 structures. Each layer's type of structure is assumed, and it may never have been made in that form. r²SCAN+rVV10's steps are 10% off measured ones in bilayers and 20% in thicker stacks, for BN and dichalcogenides. It puts MoS₂'s above those of WS₂, MoSe₂ and WSe₂, where the one study of all four puts it lowest. Barriers, binding energies and gaps weren't checked against measurements, and the one wall's width that was is 51% too large. "], "members": [{"member": "CdI₂-type PbCl₂", "r²SCAN+rVV10": 3.357, "LDA": 2.674, "HSE06": 3.939}, {"member": "InSe", "r²SCAN+rVV10": 1.734, "LDA": 1.376, "HSE06": 2.094}], "agreement": {"margin": 0.02, "all methods": {"on_each_member's_sign": {"agree": 2, "disagree": 0}, "on_each_pair's_order": {"agree": 1, "disagree": 0}}, "LDA against r²SCAN+rVV10": {"on_each_member's_sign": {"agree": 2, "disagree": 0}, "on_each_pair's_order": {"agree": 1, "disagree": 0}, "mean_difference": -0.521, "mean_absolute_difference_as_percent_of_the_mean_size": 20.4, "mean_absolute_difference_in_changes_between_members_as_percent_of_their_mean_size": 20.0}, "HSE06 against r²SCAN+rVV10": {"on_each_member's_sign": {"agree": 2, "disagree": 0}, "on_each_pair's_order": {"agree": 1, "disagree": 0}, "mean_difference": 0.471, "mean_absolute_difference_in_changes_between_members_as_percent_of_their_mean_size": 13.7}}}]}